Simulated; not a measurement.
{"material": "amorphous SiO₂/largely crystalline HfO₂ with an oxide layer of 75% Mg and 25% B", "family": "dipole layers between amorphous silica and largely crystalline hafnia", "design": {"dopant": "Mg", "codopant": "B", "share": 25}, "added_cations_1e14_per_cm2": {"B": 1.81, "Mg": 5.44}, "method": "Learned potentials made this structure. NEP89 quenched the two films, and PET-MAD relaxed them, and then, with every mass set to 25 u, melted the middle of the stack at 5000 K, held it at 3200 K for 4.5 ps, cooled it to 1400 K in 9 ps and then to 100 K, and relaxed it. r²SCAN at 500 eV (PAW, Γ point, dipole correction) then relaxed it for up to 12 steps, towards 0.12 eV/Å. Atoms tagged 0 stayed where the potentials put them, and those tagged 2 moved as one body. The undoped stacks' and crystalline oxides' values were calculated beforehand in the DFT code, with the same PAW files. A threshold shift is the vacuum step of a blank, which is the same stack with a layer of HfO₂, less this stack's.", "check_against_measurements": "This method missed its check: for six elements, differences between mean shifts were 0.32 V off, where 0.25 was allowed and predicting no change gives 0.44. That supports a large change's direction, and not its size. The other quantities are unchecked.", "limits": "There is no silicon channel, gate metal or fixed charge, and the layer was put at the interface by hand. The potentials have no explicit long-range electrostatics. PET-MAD's energies favour large dipoles more than r²SCAN's do, so it probably exaggerates differences between layers. The slab's free faces can set its gap. The melt's height is fixed by an assumed volume for each oxide, which the added thickness mostly repeats.", "note": "This is one small glass. Its step scatters from glass to glass by 0.6 to 1.2 V, depending on the layer, so only the mean of many is a prediction. A state's shares are as the DFT code divides it among the atoms, and another division would give other shares.", "zero_of_the_shifts": "The blank only adds HfO₂ to HfO₂, which should shift nothing, yet its vacuum step lies 0.26 ± 0.05 V from that of the stack with no layer, for an unknown cause. So the zero of these shifts is unsure by about that much, and those from the blank were mostly more negative than the measured ones. This layer's mean shift is negative from the blank and positive from the stack with no layer, so the calculation doesn't show which way it moves a threshold.", "threshold_shift_of_all_cells_V": {"mean": -0.248, "standard_error": 0.075, "cells": 127, "mean_from_the_stack_with_no_layer": 0.017}, "r2SCAN": {"vacuum_step_hafnia_less_silica_eV": -0.794, "slab_gap_eV": 4.399, "highest_filled_state_shares": {"O": 0.95, "Si": 0.0, "Hf": 0.05, "B": 0.0, "Mg": 0.0}, "lowest_empty_state_shares": {"O": 0.59, "Si": 0.07, "Hf": 0.2, "B": 0.01, "Mg": 0.13}, "threshold_shift_V": -0.902, "largest_force_left_eV_per_angstrom": 0.415, "dopants": {"B": {"effective_coordination_number": 2.98, "oxygen_bond_angstrom": 1.387, "share_of_its_oxygens_on_Si": 0.17, "share_of_its_oxygens_on_Hf": 0.67}, "Mg": {"effective_coordination_number": 3.96, "oxygen_bond_angstrom": 2.036, "share_of_its_oxygens_on_Si": 0.37, "share_of_its_oxygens_on_Hf": 0.63}}, "Si_O_Si_bridges": 43, "oxygens_on_one_Si": 11, "O_O_bonds": 0}, "structure_from_the_learned_potentials": {"cell_angstrom": [10.5, 10.5, 28.0], "elements": "O O O O O Si Si O O O O O O O Si O O Si O O O Si Si Si Si O O Si O O O Si O Si O O O O O O O Si O O O Si O Si O O Si Si O O Si O Si O O Si Si O O O Si O Si O O Si O Si O O O O Hf Hf O Hf Hf O O O O O O O O Hf O O Hf Hf O Hf O Hf Hf O O O Hf O Hf Hf O Hf O Hf O O O O Hf O Hf Hf O Hf O Hf O Hf O O O O O O O O O O O O O O O Hf Hf Hf O O O O B O O O Mg Mg Mg O Mg B Mg Mg O O O", "tags": "00010000110000011110000101110100111110010010011010111110110100111001111021121221221111122221212221111121122211212212122211121112221211222121211211111111111111111", "positions_angstrom": [[8.595, 2.858, 5.131], [7.49, 2.323, 7.441], [4.572, 2.184, 7.725], [8.043, 6.282, 14.087], [8.938, 7.068, 8.382], [7.246, 3.088, 6.032], [4.482, 1.883, 6.136], [7.182, 4.684, 6.315], [7.876, 5.635, 10.606], [4.972, 0.002, 9.249], [0.291, 10.341, 7.795], [3.583, 8.041, 5.679], [9.866, 8.601, 6.089], [5.073, 6.066, 6.243], [10.054, 2.414, 5.733], [1.8, 3.48, 11.209], [5.203, 5.753, 11.655], [4.88, 1.634, 9.284], [3.743, 2.218, 10.249], [5.875, 2.416, 5.452], [7.478, 7.368, 6.281], [3.532, 6.531, 6.283], [8.811, 2.454, 8.363], [9.019, 7.538, 13.828], [6.568, 6.095, 6.818], [8.895, 3.785, 9.242], [2.679, 9.701, 10.293], [3.004, 0.287, 17.136], [2.935, 6.519, 7.804], [3.488, 5.437, 9.967], [10.207, 0.818, 5.395], [3.209, 9.513, 6.267], [2.991, 0.119, 12.546], [1.424, 7.234, 13.188], [1.215, 8.518, 12.154], [3.698, 7.881, 11.845], [9.051, 1.172, 9.282], [2.65, 5.409, 5.469], [6.499, 6.269, 8.439], [6.244, 2.035, 10.129], [4.184, 0.282, 5.891], [2.167, 3.931, 6.01], [1.021, 5.477, 9.656], [8.343, 9.506, 7.908], [10.048, 2.59, 7.343], [7.691, 6.774, 9.448], [6.199, 1.896, 12.956], [9.527, 10.202, 8.805], [9.978, 4.654, 11.63], [0.786, 3.398, 5.307], [4.283, 6.747, 10.783], [2.668, 9.166, 11.859], [9.631, 9.453, 10.235], [4.571, 7.85, 9.582], [1.026, 4.872, 11.209], [2.064, 4.099, 7.645], [3.897, 9.299, 9.267], [2.516, 5.72, 15.886], [1.741, 9.798, 5.671], [8.681, 4.223, 10.772], [8.673, 8.107, 7.113], [3.147, 9.31, 7.869], [1.772, 5.888, 12.255], [8.659, 8.378, 12.473], [8.28, 9.194, 11.151], [3.262, 2.797, 5.606], [2.335, 5.307, 8.715], [7.364, 8.153, 10.26], [7.549, 0.132, 11.469], [7.032, 1.695, 11.542], [10.475, 6.818, 13.789], [0.245, 10.005, 6.205], [3.887, 2.717, 22.802], [4.918, 2.972, 19.149], [9.292, 1.062, 13.995], [1.445, 2.716, 22.863], [9.038, 0.827, 18.694], [2.595, 4.466, 22.437], [9.095, 7.966, 20.848], [8.676, 10.438, 15.51], [0.006, 6.215, 21.338], [9.136, 9.721, 22.799], [2.864, 9.319, 17.807], [7.142, 3.851, 14.009], [4.942, 5.881, 14.626], [2.897, 0.153, 15.512], [2.344, 2.856, 15.595], [9.135, 2.72, 22.801], [6.694, 2.718, 22.856], [2.594, 0.966, 22.436], [6.374, 0.968, 21.038], [7.945, 6.478, 18.276], [7.841, 4.467, 22.43], [3.608, 4.575, 18.81], [1.445, 9.714, 22.861], [0.008, 2.718, 21.333], [9.097, 0.974, 20.845], [1.12, 6.004, 17.311], [0.742, 2.717, 16.902], [5.346, 9.432, 19.22], [10.031, 4.647, 16.895], [9.897, 2.722, 18.93], [2.594, 7.964, 22.439], [4.596, 0.798, 17.309], [2.838, 1.531, 14.112], [5.256, 6.218, 21.328], [6.37, 4.468, 21.039], [7.841, 7.967, 22.431], [8.158, 9.441, 17.657], [5.811, 2.591, 17.411], [3.847, 0.968, 20.851], [2.485, 7.776, 14.209], [6.694, 6.218, 22.854], [3.887, 9.72, 22.808], [9.341, 7.948, 18.578], [3.846, 7.972, 20.852], [3.965, 7.984, 18.75], [7.844, 0.968, 22.428], [1.123, 0.967, 21.047], [0.01, 9.715, 21.332], [2.597, 6.458, 18.613], [8.914, 4.647, 18.634], [1.82, 4.044, 18.07], [5.257, 2.718, 21.33], [5.051, 6.148, 19.179], [10.346, 6.114, 19.197], [1.002, 1.685, 13.342], [1.121, 4.468, 21.051], [1.447, 6.215, 22.869], [3.89, 6.218, 22.805], [10.17, 9.747, 19.25], [6.695, 9.718, 22.856], [5.159, 7.916, 16.984], [9.781, 1.106, 16.82], [9.092, 4.474, 20.846], [3.843, 4.472, 20.849], [9.136, 6.217, 22.81], [7.107, 1.198, 18.152], [1.122, 7.962, 21.05], [6.137, 9.824, 17.389], [5.256, 9.719, 21.333], [3.826, 4.343, 15.147], [1.904, 1.298, 17.716], [6.372, 7.969, 21.04], [5.472, 2.658, 15.201], [10.235, 3.052, 14.876], [6.304, 2.784, 14.062], [3.688, 3.278, 13.343], [9.035, 8.625, 14.996], [0.117, 7.676, 17.139], [6.346, 5.635, 13.322], [2.177, 1.557, 11.186], [8.882, 4.514, 14.776], [8.114, 2.924, 11.558], [6.206, 5.919, 17.568], [10.324, 1.956, 14.04], [3.797, 3.945, 11.438], [3.846, 7.318, 15.406], [4.678, 4.42, 17.055], [7.27, 4.01, 17.639], [6.752, 10.479, 15.583]]}, "structure_after_r2SCAN": {"cell_angstrom": [10.5, 10.5, 28.0], "elements": "O O O O O Si Si O O O O O O O Si O O Si O O O Si Si Si Si O O Si O O O Si O Si O O O O O O O Si O O O Si O Si O O Si Si O O Si O Si O O Si Si O O O Si O Si O O Si O Si O O O O Hf Hf O Hf Hf O O O O O O O O Hf O O Hf Hf O Hf O Hf Hf O O O Hf O Hf Hf O Hf O Hf O O O O Hf O Hf Hf O Hf O Hf O Hf O O O O O O O O O O O O O O O Hf Hf Hf O O O O B O O O Mg Mg Mg O Mg B Mg Mg O O O", "tags": "00010000110000011110000101110100111110010010011010111110110100111001111021121221221111122221212221111121122211212212122211121112221211222121211211111111111111111", "positions_angstrom": [[8.595, 2.858, 5.131], [7.49, 2.323, 7.441], [4.572, 2.184, 7.725], [8.06, 5.943, 13.733], [8.938, 7.068, 8.382], [7.246, 3.088, 6.032], [4.482, 1.883, 6.136], [7.182, 4.684, 6.315], [7.928, 5.669, 10.588], [5.048, -0.084, 9.153], [0.291, 10.341, 7.795], [3.583, 8.041, 5.679], [9.866, 8.601, 6.089], [5.073, 6.066, 6.243], [10.054, 2.414, 5.733], [1.774, 3.416, 10.989], [5.308, 5.604, 11.483], [4.879, 1.533, 9.226], [3.736, 2.028, 10.228], [5.875, 2.416, 5.452], [7.478, 7.368, 6.281], [3.532, 6.531, 6.283], [8.811, 2.454, 8.363], [8.846, 7.351, 13.689], [6.568, 6.095, 6.818], [8.859, 3.778, 9.242], [2.831, 9.611, 10.375], [2.677, 0.221, 16.956], [2.935, 6.519, 7.804], [3.518, 5.358, 9.899], [10.207, 0.818, 5.395], [3.209, 9.513, 6.267], [3.081, -0.063, 12.604], [1.284, 7.229, 12.967], [1.181, 8.335, 11.761], [3.804, 7.69, 11.784], [9.059, 1.174, 9.283], [2.65, 5.409, 5.469], [6.499, 6.269, 8.439], [6.255, 2.013, 9.997], [4.184, 0.282, 5.891], [2.167, 3.931, 6.01], [1.026, 5.529, 9.654], [8.343, 9.506, 7.908], [10.048, 2.59, 7.343], [7.691, 6.782, 9.431], [5.989, 1.784, 12.741], [9.527, 10.202, 8.805], [9.971, 4.548, 11.602], [0.786, 3.398, 5.307], [4.379, 6.643, 10.675], [2.721, 8.954, 11.956], [9.617, 9.44, 10.222], [4.62, 7.771, 9.493], [1.004, 4.794, 11.149], [2.064, 4.099, 7.645], [3.938, 9.235, 9.26], [2.178, 5.839, 15.362], [1.741, 9.798, 5.671], [8.64, 4.22, 10.765], [8.673, 8.107, 7.113], [3.147, 9.31, 7.869], [1.685, 5.762, 12.297], [8.582, 8.299, 12.389], [8.248, 9.177, 11.094], [3.262, 2.797, 5.606], [2.335, 5.307, 8.715], [7.318, 8.17, 10.194], [7.532, 0.12, 11.414], [6.968, 1.664, 11.428], [10.42, 6.967, 13.77], [0.245, 10.005, 6.205], [3.564, 2.612, 22.413], [4.581, 2.874, 18.773], [9.41, 0.655, 13.692], [1.123, 2.612, 22.474], [8.731, 0.73, 18.34], [2.272, 4.361, 22.048], [8.772, 7.861, 20.459], [8.508, 10.225, 15.21], [-0.316, 6.11, 20.949], [8.813, 9.616, 22.41], [2.502, 9.283, 17.658], [6.834, 3.601, 14.088], [4.819, 5.828, 14.476], [2.468, 0.065, 15.349], [2.163, 2.805, 15.338], [8.812, 2.615, 22.412], [6.371, 2.613, 22.467], [2.271, 0.861, 22.047], [6.052, 0.864, 20.649], [7.643, 6.376, 17.864], [7.518, 4.363, 22.041], [3.293, 4.504, 18.427], [1.123, 9.609, 22.472], [-0.314, 2.613, 20.944], [8.775, 0.869, 20.456], [0.806, 5.954, 16.88], [0.498, 2.595, 16.568], [5.096, 9.329, 18.838], [9.71, 4.527, 16.457], [9.6, 2.639, 18.56], [2.271, 7.86, 22.05], [4.293, 0.685, 16.998], [2.918, 1.416, 14.003], [4.934, 6.113, 20.939], [6.048, 4.364, 20.65], [7.519, 7.862, 22.042], [7.869, 9.374, 17.328], [5.495, 2.487, 17.082], [3.524, 0.864, 20.462], [2.448, 8.086, 13.739], [6.372, 6.114, 22.465], [3.565, 9.616, 22.419], [9.036, 7.851, 18.21], [3.523, 7.867, 20.462], [3.688, 7.902, 18.375], [7.521, 0.864, 22.039], [0.8, 0.862, 20.658], [-0.313, 9.611, 20.943], [2.323, 6.393, 18.13], [8.615, 4.548, 18.246], [1.498, 4.041, 17.656], [4.934, 2.613, 20.94], [4.759, 6.043, 18.767], [10.041, 6.01, 18.785], [1.054, 1.535, 13.03], [0.798, 4.364, 20.662], [1.125, 6.11, 22.48], [3.567, 6.113, 22.416], [9.862, 9.642, 18.878], [6.372, 9.614, 22.467], [4.836, 7.949, 16.577], [9.536, 0.96, 16.501], [8.769, 4.369, 20.457], [3.521, 4.367, 20.46], [8.813, 6.112, 22.421], [6.796, 1.13, 17.836], [0.8, 7.857, 20.661], [5.868, 9.773, 17.026], [4.933, 9.614, 20.944], [3.455, 4.387, 14.794], [1.646, 1.298, 17.544], [6.05, 7.864, 20.65], [4.995, 2.304, 14.886], [10.104, 2.756, 14.535], [5.981, 2.559, 13.91], [3.531, 3.3, 13.09], [8.465, 8.297, 14.904], [-0.154, 7.646, 16.787], [6.233, 5.422, 13.217], [2.109, 1.432, 11.165], [8.703, 4.19, 14.588], [7.978, 2.964, 11.566], [5.912, 5.781, 17.123], [10.344, 1.66, 13.71], [3.785, 3.797, 11.21], [3.693, 7.344, 15.005], [4.341, 4.306, 16.675], [6.956, 3.907, 17.284], [6.616, 10.534, 15.265]]}, "run_times": ["melt and quench of 2 cells with the learned potential PET-MAD, 64 runs (161 atoms): 2,740 to 5,607 s each on 4 vCPUs (AMD EPYC, Intel Xeon).", "r²SCAN relaxation, 128 runs (161 atoms): 110 to 922 s each on 16 vCPUs (AMD EPYC, Intel Xeon).", "HSE06 single point, 4 runs (161 atoms): 529 to 701 s each on 16 vCPUs (AMD EPYC, Intel Xeon)."]}